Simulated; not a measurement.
{"formula": "La5Sn4", "space_group": "C2/m", "property": "Bader charges", "method": {"name": "r²SCAN, with Bader's analysis of the density", "program": "our DFT code", "known_error": "In our tests on over 100 crystals, our DFT code's and VASP's mean charges of an element differed by 0.01 e in the median, and by about 0.3 e at most, in perchlorates, where our DFT code's match a calculation with all the electrons."}, "notes": ["Sites are numbered by element in the order of the structure's list, and are given only where an element's atoms differ by 0.05 e or more.", "A Bader charge is not an oxidation state: in a salt it's usually smaller, and in an alloy it also counts how the atoms share the space.", "Our own script averages the atoms' charges, and gives any maximum of the density on a bond between two like atoms of a non-metal or metalloid to those atoms.", "Electrons between the atoms, as in an electride, count as an atom's unless the density has a maximum there.", "The values leave out spin–orbit coupling."], "caution": "The crystal's structure or ground state is in some doubt; see the notes after the results.", "values": {"mean_charges_e": {"La": 1.21, "Sn": -1.51}, "charges_of_unlike_sites_e": {"La1": 0.93, "La2": 1.33, "La3": 1.22, "Sn1": -1.39, "Sn2": -1.63}, "mean_basin_volumes_Å3": {"La": 27.7, "Sn": 39.6}}, "structure": {"cell": {"a": 11.969, "b": 4.854, "c": 11.142, "beta": 113.51}, "sites": [["La", "2a", 0, 0, 0], ["La", "4i", 0.0921, 0, 0.3901], ["La", "4i", 0.2507, 0, 0.8339], ["Sn", "4i", 0.3655, 0, 0.3878], ["Sn", "4i", 0.4492, 0, 0.1641]], "relaxed_in": "r²SCAN", "starting_structure": "a calculated one from the Alexandria database"}, "ground_state": {"method": "r²SCAN", "program": "our DFT code", "energy_above_hull_meV_per_atom": 66, "magnetic_order": "ferromagnetic", "kind_of_order_is_decided_in_this_method": false}, "notes_on_the_results": {"notes": ["The remaining notes are on the crystal's structure and ground state.", "The crystal lies 66 meV per atom above another structure of this formula, a measured one (COD 1523631) in space group Pnma.", "The magnetic order is undecided, since the lowest states are too close to rank with confidence. DFT often gives a metal weak moments that the real one lacks, so this one's may not be real."]}, "run_times": {"this_property": ["Our DFT code, r²SCAN single point with Bader charges (9 atoms, 320 k-points, spin-polarised): 76 s on 16 vCPUs (Intel Xeon)."]}}